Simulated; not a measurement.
{"formula": "KBePO4", "space_group": "Pna2_1", "property": "Raman spectrum", "method": {"name": "harmonic modes at Γ, from force constants, Born charges and Raman tensors by perturbation theory in r²SCAN, with Placzek's formula for a powder's areas at 532 nm and 300 K, off resonance", "program": "The DFT code, with our own scripts for the modes, their symmetries and their areas", "known_error": "In our tests on 40 insulators, half of 110 measured Raman lines were met within 1.4%, and nine in ten within 7%; the line of largest area was the one that is measured strongest in 8 of 10 crystals (whose spectra we took from memory), and no efficiency was set against a measured one."}, "notes": ["Strongest means of largest area. Widths aren't calculated, and a narrow line may stand taller.", "Only a few kinds of bond are examined in naming a mode's motion, so it may also stretch others.", "Stability away from Γ wasn't calculated.", "The remaining notes are on the crystal's structure and ground state.", "The gap in r²SCAN is typically 20 to 30% too narrow, by our tests."], "caution": "Some of these results are doubtful; see the notes after them.", "values": {"lines_allowed_by_symmetry": 81, "strongest_line_cm-1": 1013, "strongest_line_percent_of_area": 23, "strongest_line_efficiency_1e-9_per_cm_per_sr": 17, "total_efficiency_1e-9_per_cm_per_sr": 74, "lines": [{"frequency_cm-1": 29, "symmetry": "A2", "area_percent_of_strongest": null, "kinetic_energy_and_motion": "O 76%, K 21%"}, {"frequency_cm-1": 52, "symmetry": "A1", "area_percent_of_strongest": 3, "kinetic_energy_and_motion": "O 73%, P 18%"}, {"frequency_cm-1": 82, "symmetry": "B2", "area_percent_of_strongest": "<1", "kinetic_energy_and_motion": "K 65%, O 32%"}, {"frequency_cm-1": 85, "symmetry": "B1", "area_percent_of_strongest": "<1", "kinetic_energy_and_motion": "K 98%"}, {"frequency_cm-1": 96, "symmetry": "A1", "area_percent_of_strongest": 12, "kinetic_energy_and_motion": "K 91%"}, {"frequency_cm-1": 101, "symmetry": "A2", "area_percent_of_strongest": "<1", "kinetic_energy_and_motion": "K 49%, O 40%"}, {"frequency_cm-1": 106, "symmetry": "B2", "area_percent_of_strongest": 4, "kinetic_energy_and_motion": "O 69%, K 19%"}, {"frequency_cm-1": 109, "symmetry": "B1", "area_percent_of_strongest": 1, "kinetic_energy_and_motion": "K 45%, O 43%"}, {"frequency_cm-1": 118, "symmetry": "A2", "area_percent_of_strongest": "<1", "kinetic_energy_and_motion": "O 44%, K 38%"}, {"frequency_cm-1": 118, "symmetry": "A1", "area_percent_of_strongest": "<1", "kinetic_energy_and_motion": "K 96%"}, {"frequency_cm-1": 125, "symmetry": "B2", "area_percent_of_strongest": "<1", "kinetic_energy_and_motion": "O 56%, K 23%, P 17%"}, {"frequency_cm-1": 127, "symmetry": "B1", "area_percent_of_strongest": "<1", "kinetic_energy_and_motion": "K 79%, O 19%"}, {"frequency_cm-1": 134, "symmetry": "A2", "area_percent_of_strongest": 4, "kinetic_energy_and_motion": "K 94%"}, {"frequency_cm-1": 139, "symmetry": "B2", "area_percent_of_strongest": "<1", "kinetic_energy_and_motion": "K 79%, O 16%"}, {"frequency_cm-1": 143, "symmetry": "A2", "area_percent_of_strongest": "<1", "kinetic_energy_and_motion": "K 93%"}, {"frequency_cm-1": 147, "symmetry": "A1", "area_percent_of_strongest": "<1", "kinetic_energy_and_motion": "K 77%, O 16%"}, {"frequency_cm-1": 155, "symmetry": "B2", "area_percent_of_strongest": "<1", "kinetic_energy_and_motion": "K 68%, O 24%"}, {"frequency_cm-1": 157, "symmetry": "B1", "area_percent_of_strongest": "<1", "kinetic_energy_and_motion": "O 69%, K 24%"}, {"frequency_cm-1": 178, "symmetry": "B1", "area_percent_of_strongest": 1, "kinetic_energy_and_motion": "O 66%, K 24%"}, {"frequency_cm-1": 193, "symmetry": "B2", "area_percent_of_strongest": "<1", "kinetic_energy_and_motion": "O 89%"}, {"frequency_cm-1": 200, "symmetry": "A1", "area_percent_of_strongest": 13, "kinetic_energy_and_motion": "O 91%"}, {"frequency_cm-1": 201, "symmetry": "B2", "area_percent_of_strongest": "<1", "kinetic_energy_and_motion": "O 59%, P 24%"}, {"frequency_cm-1": 227, "symmetry": "A1", "area_percent_of_strongest": 1, "kinetic_energy_and_motion": "O 67%, P 27%"}, {"frequency_cm-1": 235, "symmetry": "A2", "area_percent_of_strongest": "<1", "kinetic_energy_and_motion": "O 93%"}, {"frequency_cm-1": 236, "symmetry": "B1", "area_percent_of_strongest": "<1", "kinetic_energy_and_motion": "O 80%, P 18%"}, {"frequency_cm-1": 258, "symmetry": "A1", "area_percent_of_strongest": "<1", "kinetic_energy_and_motion": "O 96%"}, {"frequency_cm-1": 263, "symmetry": "A2", "area_percent_of_strongest": "<1", "kinetic_energy_and_motion": "O 70%, P 30%"}, {"frequency_cm-1": 273, "symmetry": "B2", "area_percent_of_strongest": "<1", "kinetic_energy_and_motion": "O 95%"}, {"frequency_cm-1": 283, "symmetry": "B1", "area_percent_of_strongest": "<1", "kinetic_energy_and_motion": "O 79%, P 19%"}, {"frequency_cm-1": 304, "symmetry": "A1", "area_percent_of_strongest": 73, "kinetic_energy_and_motion": "O 90%"}, {"frequency_cm-1": 309, "symmetry": "A2", "area_percent_of_strongest": 1, "kinetic_energy_and_motion": "O 90%"}, {"frequency_cm-1": 318, "symmetry": "B1", "area_percent_of_strongest": "<1", "kinetic_energy_and_motion": "O 86%"}, {"frequency_cm-1": 321, "symmetry": "A2", "area_percent_of_strongest": "<1", "kinetic_energy_and_motion": "O 71%, P 28%"}, {"frequency_cm-1": 391, "symmetry": "B1", "area_percent_of_strongest": 6, "kinetic_energy_and_motion": "O 91%"}, {"frequency_cm-1": 409, "symmetry": "A1", "area_percent_of_strongest": 2, "kinetic_energy_and_motion": "O 93%"}, {"frequency_cm-1": 416, "symmetry": "A2", "area_percent_of_strongest": 2, "kinetic_energy_and_motion": "O 81%"}, {"frequency_cm-1": 424, "symmetry": "B2", "area_percent_of_strongest": 1, "kinetic_energy_and_motion": "O 95%"}, {"frequency_cm-1": 431, "symmetry": "A2", "area_percent_of_strongest": 6, "kinetic_energy_and_motion": "O 84%"}, {"frequency_cm-1": 435, "symmetry": "A1", "area_percent_of_strongest": 18, "kinetic_energy_and_motion": "O 87%"}, {"frequency_cm-1": 464, "symmetry": "B1", "area_percent_of_strongest": 3, "kinetic_energy_and_motion": "O 80%"}, {"frequency_cm-1": 472, "symmetry": "A2", "area_percent_of_strongest": "<1", "kinetic_energy_and_motion": "O 49%, Be 37%"}, {"frequency_cm-1": 473, "symmetry": "B2", "area_percent_of_strongest": "<1", "kinetic_energy_and_motion": "O 88%"}, {"frequency_cm-1": 484, "symmetry": "A1", "area_percent_of_strongest": 16, "kinetic_energy_and_motion": "O 52%, Be 35%"}, {"frequency_cm-1": 501, "symmetry": "B1", "area_percent_of_strongest": "<1", "kinetic_energy_and_motion": "O 61%, Be 21%, P 19%"}, {"frequency_cm-1": 511, "symmetry": "A2", "area_percent_of_strongest": 7, "kinetic_energy_and_motion": "O 73%"}, {"frequency_cm-1": 514, "symmetry": "B1", "area_percent_of_strongest": 8, "kinetic_energy_and_motion": "O 70%, Be 18%"}, {"frequency_cm-1": 536, "symmetry": "B2", "area_percent_of_strongest": 11, "kinetic_energy_and_motion": "O 62%, P 20%, Be 18%"}, {"frequency_cm-1": 542, "symmetry": "A1", "area_percent_of_strongest": 2, "kinetic_energy_and_motion": "O 65%, P 18%, Be 17%"}, {"frequency_cm-1": 553, "symmetry": "A2", "area_percent_of_strongest": 5, "kinetic_energy_and_motion": "O 59%, P 22%, Be 19%"}, {"frequency_cm-1": 553, "symmetry": "A1", "area_percent_of_strongest": 8, "kinetic_energy_and_motion": "O 65%, P 19%, Be 17%"}, {"frequency_cm-1": 562, "symmetry": "B2", "area_percent_of_strongest": "<1", "kinetic_energy_and_motion": "O 70%, P 15%"}, {"frequency_cm-1": 626, "symmetry": "B2", "area_percent_of_strongest": "<1", "kinetic_energy_and_motion": "O 67%, P 29%"}, {"frequency_cm-1": 635, "symmetry": "B1", "area_percent_of_strongest": "<1", "kinetic_energy_and_motion": "O 67%, P 32%"}, {"frequency_cm-1": 686, "symmetry": "B1", "area_percent_of_strongest": "<1", "kinetic_energy_and_motion": "Be 80%, O 17%; stretches Be–O"}, {"frequency_cm-1": 698, "symmetry": "B2", "area_percent_of_strongest": "<1", "kinetic_energy_and_motion": "Be 75%, O 17%; stretches Be–O"}, {"frequency_cm-1": 715, "symmetry": "A1", "area_percent_of_strongest": 1, "kinetic_energy_and_motion": "Be 68%, O 23%; stretches Be–O"}, {"frequency_cm-1": 716, "symmetry": "B2", "area_percent_of_strongest": "<1", "kinetic_energy_and_motion": "Be 69%, O 22%; stretches Be–O"}, {"frequency_cm-1": 730, "symmetry": "A2", "area_percent_of_strongest": "<1", "kinetic_energy_and_motion": "Be 64%, O 29%; stretches Be–O"}, {"frequency_cm-1": 744, "symmetry": "B1", "area_percent_of_strongest": "<1", "kinetic_energy_and_motion": "Be 64%, O 31%; stretches Be–O"}, {"frequency_cm-1": 749, "symmetry": "A1", "area_percent_of_strongest": "<1", "kinetic_energy_and_motion": "Be 73%, O 17%; stretches Be–O"}, {"frequency_cm-1": 753, "symmetry": "A2", "area_percent_of_strongest": "<1", "kinetic_energy_and_motion": "Be 63%, O 30%; stretches Be–O"}, {"frequency_cm-1": 756, "symmetry": "B2", "area_percent_of_strongest": "<1", "kinetic_energy_and_motion": "Be 74%, O 17%; stretches Be–O"}, {"frequency_cm-1": 766, "symmetry": "B1", "area_percent_of_strongest": "<1", "kinetic_energy_and_motion": "Be 64%, O 27%; stretches Be–O"}, {"frequency_cm-1": 786, "symmetry": "A1", "area_percent_of_strongest": 2, "kinetic_energy_and_motion": "Be 58%, O 32%; stretches Be–O"}, {"frequency_cm-1": 804, "symmetry": "A2", "area_percent_of_strongest": "<1", "kinetic_energy_and_motion": "Be 58%, O 34%; stretches Be–O"}, {"frequency_cm-1": 1013, "symmetry": "A1", "area_percent_of_strongest": 100, "kinetic_energy_and_motion": "O 77%, P 23%; stretches P–O"}, {"frequency_cm-1": 1020, "symmetry": "B2", "area_percent_of_strongest": 9, "kinetic_energy_and_motion": "O 65%, P 33%; stretches P–O"}, {"frequency_cm-1": 1025, "symmetry": "A1", "area_percent_of_strongest": 17, "kinetic_energy_and_motion": "O 64%, P 35%; stretches P–O"}, {"frequency_cm-1": 1028, "symmetry": "B2", "area_percent_of_strongest": 4, "kinetic_energy_and_motion": "O 69%, P 28%; stretches P–O"}, {"frequency_cm-1": 1030, "symmetry": "A2", "area_percent_of_strongest": 1, "kinetic_energy_and_motion": "O 57%, P 42%; stretches P–O"}, {"frequency_cm-1": 1030, "symmetry": "B1", "area_percent_of_strongest": 4, "kinetic_energy_and_motion": "O 65%, P 31%; stretches P–O"}, {"frequency_cm-1": 1047, "symmetry": "A2", "area_percent_of_strongest": "<1", "kinetic_energy_and_motion": "O 77%; stretches P–O"}, {"frequency_cm-1": 1049, "symmetry": "B1", "area_percent_of_strongest": 3, "kinetic_energy_and_motion": "O 71%, P 23%; stretches P–O"}, {"frequency_cm-1": 1071, "symmetry": "A1", "area_percent_of_strongest": 28, "kinetic_energy_and_motion": "O 68%, P 31%; stretches P–O"}, {"frequency_cm-1": 1076, "symmetry": "B2", "area_percent_of_strongest": 4, "kinetic_energy_and_motion": "O 74%, P 23%; stretches P–O"}, {"frequency_cm-1": 1099, "symmetry": "B1", "area_percent_of_strongest": "<1", "kinetic_energy_and_motion": "O 65%, P 32%; stretches P–O"}, {"frequency_cm-1": 1118, "symmetry": "A2", "area_percent_of_strongest": 2, "kinetic_energy_and_motion": "O 69%, P 28%; stretches P–O"}, {"frequency_cm-1": 1128, "symmetry": "A1", "area_percent_of_strongest": 36, "kinetic_energy_and_motion": "O 70%, P 30%; stretches P–O"}, {"frequency_cm-1": 1191, "symmetry": "A2", "area_percent_of_strongest": 5, "kinetic_energy_and_motion": "O 65%, P 35%; stretches P–O"}, {"frequency_cm-1": 1197, "symmetry": "B1", "area_percent_of_strongest": "<1", "kinetic_energy_and_motion": "O 69%, P 29%; stretches P–O"}, {"frequency_cm-1": 1213, "symmetry": "B2", "area_percent_of_strongest": "<1", "kinetic_energy_and_motion": "O 68%, P 29%; stretches P–O"}], "optical_modes_by_where_symmetry_allows_them": {"Raman": "21A2", "Raman and infrared": "20A1 + 20B1 + 20B2"}, "mean_electronic_permittivity": 2.4}, "structure": {"cell": {"a": 8.342, "b": 8.503, "c": 4.93}, "sites": [["K", "4a", 0.0019, 0.2133, 0], ["Be", "4a", 0.1836, 0.4113, 0.5112], ["P", "4a", 0.191, 0.5813, 0.0126], ["O", "4a", 0.009, 0.5914, 0.0126], ["O", "4a", 0.241, 0.2388, 0.6096], ["O", "4a", 0.2474, 0.043, 0.2255], ["O", "4a", 0.2486, 0.4513, 0.2085]], "relaxed_in": "r²SCAN", "starting_structure": "a measured one from the Crystallography Open Database"}, "ground_state": {"method": "r²SCAN", "program": "dft", "energy_above_hull_meV_per_atom": 0, "magnetic_order": "none"}, "notes_on_the_results": {"notes": ["Its lines under 50 cm⁻¹ aren't counted among the strongest, in the shares or in the efficiencies. They lie close to the laser's own line, and their areas go nearly as the inverse square of an unsure frequency. As calculated, and in percent of the strongest line above 50 cm⁻¹, the area is under 1 at 29 cm⁻¹.", "The line at 304 cm⁻¹ is 73% as strong as the strongest, so the calculation's error could make them change places.", "In the vibration at 1013 cm⁻¹, with the largest move of an atom taken as 0.1 Å, the first-order changes of length include −0.01 to +0.14 Å for P–O (1.52 to 1.54 Å long, and changing most at 1.54), −0.06 to −0.01 Å for Be–O (1.61 to 1.64 Å long, and changing most at 1.62) and −0.03 to 0.00 Å for K–O (2.73 to 3.22 Å long, and changing most at 2.73).", "For the three strongest lines above 50 cm⁻¹, the sites with at least 15% of the kinetic energy are: O4 (65%) and P (23%) in the A1 line at 1013 cm⁻¹; O3 (33%), O2 (28%) and O4 (16%) in the A1 line at 304 cm⁻¹; O1 (68%) and P (30%) in the A1 line at 1128 cm⁻¹. An element's sites are numbered in the structure's order.", "Polar modes are given at their transverse frequencies, with only the Raman area that is scattered within about 15 cm⁻¹ of those. Their longitudinal and oblique waves scatter at other frequencies, up to 1257 cm⁻¹, and are left out of the lines, the total and the shares."]}, "run_times": {"this_property": ["r²SCAN DFPT Γ-point phonons, permittivity and Born charges with their ground state (28 atoms, 24 k-points, further k-points of its own for the field's response): 67 s on 16 vCPUs (AMD EPYC).", "r²SCAN DFPT Raman tensors and χ⁽²⁾ with their ground state (28 atoms, 16 k-points, 45-point k-mesh for the density and further k-points of its own for the field's response): 85 s on 16 vCPUs (Intel Xeon).", "Together these used 41 vCPU-minutes."]}}